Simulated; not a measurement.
{"formula": "BaPd2H4", "space_group": "I4_1/a", "property": "optical response and colour of a metal", "method": {"name": "r²SCAN", "program": "dft", "known_error": "In our tests on 21 metals, its reflectance near 633 nm missed the measured one by 4 percentage points in the median, but by 19 to 28 in copper, TiN and AuAl₂, and in an earlier test by 38 in VN."}, "notes": ["The spectrum is that of independent particles, without local fields or spin–orbit coupling. The free electrons' damping isn't calculated, but taken as 0.1 eV. The transitions between bands are smeared by 0.1 eV, and their lifetimes, which would smooth peaks and dips, are left out.", "A reflectance is a flat surface's at normal incidence, and the colour is that of its mirror reflection in daylight. They and ε are means over polarisations. The film is free-standing and has that mean ε, and the sunlight is AM1.5G. The sphere is far smaller than the wavelength, and a value for a range is a mean over photon energy. The dip is the lowest clear local minimum from 390 to 750 nm, and its place is only rough.", "The lowest plasmon is taken as the first energy at which ε₁ rises through zero with an ε₂ under 2, or under 5 if that zero is sharp. The strongest peak of energy loss can lie far higher. Over 8 eV ε₁ often grazes zero, so the plasmon can be many eV wide, and another zero could have counted. Its energy hasn't been tested against measurement."], "structure": {"origin_choice": 2, "cell": {"a": 6.25, "c": 9.005}, "sites": [["Ba", "4a", 0, 0.25, 0.125], ["Pd", "8d", 0, 0, 0.5], ["H", "16f", 0.1746, 0.0241, 0.6484]], "relaxed_in": "r²SCAN", "starting_structure": "a calculated one, made by putting other elements into a structure from the Materials Project or the Crystallography Open Database and relaxing it with the learned potential PET-OMat"}, "values": {"unscreened_plasma_energy_of_free_electrons_eV": 2.47, "least_unscreened_plasma_energy_over_polarisations_eV": 2.19, "polarisation_of_plasmon_and_onset": "across c", "lowest_plasmon_eV": 19.98, "interband_onset_eV": null, "reflectance_percent": {"450 nm": 28, "550 nm": 30, "633 nm": 42, "650 nm": 44}, "permittivity_at_633_nm": {"ε1": -1.5, "ε2": 7.1}, "dip_in_reflectance": {"wavelength_nm": 500, "reflectance_percent": 25}, "interband_ε2": {"0.5 eV": 40, "0.75 eV": 25, "1 eV": 15, "1.25 eV": 21, "1.5 eV": 12, "2 eV": 6.9, "3 eV": 5.5, "5 eV": 4.0}, "plasmonic_quality_−ε1/ε2_at_633_nm": 0.21, "colour_CIELAB": {"L*": 64, "a*": 12, "b*": 7, "C*": 14}, "sunlight_absorbed_by_an_opaque_piece_percent": 55, "daylight_through_a_10_nm_film_percent": 58, "width_of_hyperbolic_range_eV": 0.0, "absorption_of_a_small_sphere_in_water_um2_per_um3": {"400 to 700 nm": 28, "700 to 1350 nm": 11}, "mean_interband_ε2_from_800_to_2500_nm": 21}, "ground_state": {"method": "r²SCAN", "program": "dft", "energy_above_hull_meV_per_atom": 38, "magnetic_order": "none"}, "notes_on_the_results": {"notes": ["The free electrons' plasma energy is 2.47 eV (2.6 across c and 2.2 along c). The plasmon is given for light polarised across c, where the crystal conducts best. That polarisation's ε₁ first rises through zero at 2.17 eV, but with an ε₂ of 4.9 that is too damped to count as a plasmon. With such a loss a zero counts only if its width is under a fifth of its energy, and this one's width is 1.11 eV. The lowest zero that is sharp, or has little loss, is the plasmon at 19.98 eV.", "For light polarised across c, the ε₂ of the transitions between bands is already over 1 at 0.3 eV, the lowest energy that is looked at, so no onset is given. A clear window, in which it stays under 1 just above the plasmon, is looked for only where the plasmon lies under 5 eV.", "Between 0.5 and 5 eV, a small sphere of it in water absorbs with its most prominent peak at 2.16 eV, where its cross-section for each volume is 32 μm² per μm³ and ε is −1.9 + 6.6i for the polarisation that absorbs most. By 5 eV that cross-section has risen further, to 46. The sphere's plasmon needs ε₁ near −3.5 and a small ε₂.", "From 0.47 eV to 1.24 eV, ε₁ is negative for one polarisation and positive for another, and that is the widest of several such stretches. But to count as hyperbolic it has to be larger in size than ε₂ in both, and no such range is 0.05 eV wide. Within that stretch it comes nearest at 0.89 eV, where ε is −11 + 17i across c and 9.5 + 14i along c."]}, "run_times": {"this_property": ["r²SCAN single point with independent-particle optics (14 atoms, 7×7×7 k-mesh, 138 bands, k·p interpolation between the k-points): 92 s on 4 vCPUs (Intel Xeon)."]}}